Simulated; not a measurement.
{"formula": "Rb", "space_group": "Im-3m", "property": "the elastic constants, and the bulk, shear and Young's moduli, in a hybrid", "method": {"name": "small strains in a hybrid, starting from the crystal as relaxed in B3LYP", "program": "dft", "run_in": "B3LYP", "as_run": ["The DFT code strained the relaxed crystal in B3LYP. Its stresses are corrected for a coarse k-mesh by runs of r²SCAN. r²SCAN has next to no gap there, so that correction is rough. With unscreened exchange a metal's shear constants may be further off."], "by_quantity": ["elastic constant C₁₁, elastic constant C₁₂, elastic constant C₁₃, elastic constant C₃₃, elastic constant C₄₄, elastic constant C₆₆: B3LYP; from a calculation that gave no moduli"], "in_general": "The crystal is strained slightly along each independent direction, in the hybrid that relaxed it and its own magnetic order. Each cell's atoms are relaxed on a coarse k-mesh, and r²SCAN's change of stress on a fine one corrects for that, except in a magnetic or correlated insulator, or where a strain nearly closes r²SCAN's gap. The moduli are Hill's means at 0 K. The DFT code relaxes the crystal and each strained cell's atoms, and gives the stresses. Our own scripts combine them and fit the constants."}, "caution": "Some of these results are doubtful; see the notes after them.", "values": {"bulk_modulus_in_GPa": null, "shear_modulus_in_GPa": null, "Young's_modulus_in_GPa": null}, "structure": {"cell": {"a": 5.747}, "sites": [["Rb", "2a", 0, 0, 0]], "relaxed_in": "B3LYP", "starting_structure": "a measured one from the Crystallography Open Database"}, "notes_on_the_results": {"notes": ["The DFT code strained the relaxed crystal in B3LYP. Its stresses are corrected for a coarse k-mesh by runs of r²SCAN. r²SCAN has next to no gap there, so that correction is rough. With unscreened exchange a metal's shear constants may be further off.", "Elastic constants in GPa (atoms relaxed under strains of about 2%): C₁₁ = 2.5, C₁₂ = 2.5, C₄₄ = 1.1.", "No moduli are given, since a strain in the proportions ε₁ = ε₂ = −0.5, ε₃ = 1 costs too little to tell whether the crystal is mechanically stable.", "With 729 k-points on the coarse mesh in place of 512, it isn't clearly stable either."], "on_the_method": {"caveats": ["With 729 k-points on the coarse mesh in place of 512, it isn't clearly stable either."]}}, "run_times": {"this_calculation": ["r²SCAN relaxation in a fixed cell for the elastic constants (1 atom, 17×17×17 k-mesh, 1 step): 6 s on 4 vCPUs (Intel Xeon).", "r²SCAN relaxation in a fixed cell for the elastic constants, 2 runs (1 atom, 17×17×17 k-mesh, 1 step): 6 to 8 s each on 16 vCPUs (AMD EPYC).", "B3LYP relaxation in a fixed cell for the elastic constants, 2 runs (1 atom, 8×8×8 k-mesh, 1 step): 26 to 36 s each on 16 vCPUs (AMD EPYC).", "r²SCAN single point for the elastic constants, 6 runs (1 atom): from 3 s (8×8×8 k-mesh) to 17 s (17×17×17 k-mesh) on 4 vCPUs (Intel Xeon), summing to 46 s.", "B3LYP single point for the elastic constants, 2 runs (1 atom, 9×9×9 k-mesh): 28 to 32 s each on 16 vCPUs (AMD EPYC).", "Together these used 40 vCPU-minutes."]}}